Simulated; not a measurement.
{"formula": "Cu2Al2Se3S", "space_group": "C2", "property": "infrared spectrum", "method": {"name": "r²SCAN, from the harmonic vibrations at Γ and the Born charges", "program": "dft", "known_error": "In our tests of r²SCAN on 200 measured infrared and Raman lines of 41 crystals, half of the frequencies were within 1.6% and nine in ten within 7%, soft ones worst, but no intensity was compared with a measurement."}, "notes": ["By symmetry, the optical modes are 10A + 11B, seen in both Raman and infrared spectra.", "The lines are at their harmonic, transverse frequencies. Stability away from Γ wasn't calculated. Only some are described one by one, mostly the strongest. Intensities are areas, averaged over directions and for a mole of the formula as it's written. A relative one has the largest as 100. Brackets give the direction of the field that is absorbed. Only the main shares of the kinetic energy are given. A line with no motion named may still stretch bonds.", "The remaining notes are on the crystal's structure and ground state.", "r²SCAN puts Cu's and Ag's filled d levels too high, so such a compound's gap is typically 0.6 to 1.1 eV too narrow, and can close."], "values": {"infrared_active_lines": 21, "strongest_line_cm-1": 412, "its_intensity_km_per_mol": 612, "total_intensity_km_per_mol": 2167, "highest_polar_longitudinal_frequency_cm-1": 448, "lines": [{"frequency_cm-1": 66, "symmetry": "A (∥ b)", "relative_intensity": 0, "raman_active": true, "kinetic_energy": "Cu 63%, Se 30%"}, {"frequency_cm-1": 186, "symmetry": "B (⊥ b)", "relative_intensity": 6, "raman_active": true, "kinetic_energy": "Se 77%, Cu 21%"}, {"frequency_cm-1": 245, "symmetry": "B (⊥ b)", "relative_intensity": 4, "raman_active": true, "kinetic_energy": "Se 59%, S 24%, Al 16%"}, {"frequency_cm-1": 279, "symmetry": "B (⊥ b)", "relative_intensity": 8, "raman_active": true, "kinetic_energy": "S 85%", "motion": "stretches Cu–S"}, {"frequency_cm-1": 338, "symmetry": "B (⊥ b)", "relative_intensity": 77, "raman_active": true, "kinetic_energy": "Al 73%, Se 27%"}, {"frequency_cm-1": 346, "symmetry": "A (∥ b)", "relative_intensity": 35, "raman_active": true, "kinetic_energy": "Al 76%, Se 23%"}, {"frequency_cm-1": 364, "symmetry": "B (⊥ b)", "relative_intensity": 41, "raman_active": true, "kinetic_energy": "Al 85%"}, {"frequency_cm-1": 366, "symmetry": "A (∥ b)", "relative_intensity": 34, "raman_active": true, "kinetic_energy": "Al 87%"}, {"frequency_cm-1": 409, "symmetry": "A (∥ b)", "relative_intensity": 37, "raman_active": true, "kinetic_energy": "Al 67%, S 31%", "motion": "stretches Al–S"}, {"frequency_cm-1": 412, "symmetry": "B (⊥ b)", "relative_intensity": 100, "raman_active": true, "kinetic_energy": "S 51%, Al 48%", "motion": "stretches Al–S"}], "all_absorbing_lines_cm-1": [66, 71, 97, 97, 116, 124, 162, 167, 182, 185, 186, 188, 245, 248, 279, 338, 346, 364, 366, 409, 412], "their_relative_intensities": [0, 0, 0, 0, 0, 1, 2, 2, 3, 3, 6, 0, 4, 0, 8, 77, 35, 41, 34, 37, 100]}, "structure": {"cell": {"a": 12.183, "b": 5.519, "c": 5.516, "beta": 116.53}, "sites": [["Cu", "4c", 0.1179, 0, 0.8518], ["Al", "4c", 0.1226, 0.4793, 0.3786], ["Se", "2a", 0, 0.7332, 0], ["Se", "4c", 0.2502, 0.734, 0.7502], ["S", "2b", 0, 0.2471, 0.5]], "relaxed_in": "r²SCAN", "starting_structure": "a calculated one from the Open Quantum Materials Database"}, "ground_state": {"method": "r²SCAN", "program": "dft", "energy_above_hull_meV_per_atom": 4, "magnetic_order": "none"}, "notes_on_the_results": {"notes": ["The Born charges, as means over directions and each element's atoms, are 0.77 for Cu, 2.59 for Al, −1.64 for Se and −1.81 for S."]}, "run_times": {"this_property": ["r²SCAN DFPT Γ-point phonons, permittivity and Born charges with their ground state (8 atoms, 96 k-points, 192-point k-mesh for the field's response in a reduced basis): 6.2 min on 16 vCPUs (AMD EPYC)."]}}